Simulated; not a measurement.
{"material": "K₀.₅Ag₀.₅TaO₃/K₀.₅Na₀.₅NbO₃ on K₀.₅Ag₀.₅TaO₃(001)", "family": "junctions of perovskite oxides", "design": {"substrate": "K0.5Ag0.5TaO3", "face": "001", "first": "K0.5Ag0.5TaO3", "second": "K0.5Na0.5NbO3"}, "junction": "K₀.₅Ag₀.₅TaO₃/K₀.₅Na₀.₅NbO₃ on K₀.₅Ag₀.₅TaO₃(001)", "structure": "perovskite", "substrate": "K₀.₅Ag₀.₅TaO₃", "face": "(001)", "method": {"program": "dft", "version": "0.2.0 for most permittivities and relaxations of superlattices", "settings": "PAW at 520 eV. Each layer is relaxed in r²SCAN as a strained bulk crystal. Its band edges are those of a dielectric-dependent hybrid, which is PBE0 with its share of exact exchange set once to the inverse of the layer's electronic permittivity in r²SCAN. r²SCAN adds the shifts from a finer k-mesh and from spin–orbit coupling. The potentials at the atoms of an r²SCAN superlattice line up the two layers, whose middles are held while the interfaces relax, and the barriers are the mean of its two interfaces'."}, "check_against_measurements": {"summary": "The barrier for holes was compared with five measured junctions (Schafranek et al., 2011; Treske et al., 2015; Baniecki et al., 2017; Kim et al., 2019; Hoffmann et al., 2026), which are too few for a verdict. Two of the five are photoemission values that their authors think 0.3 and 0.4 eV too small, and two more junctions were left out since laboratories disagree. Its mean error was 0.58 eV in a value, more than the measured values' mean size of 0.34 eV, and 0.43 eV in a change between two junctions, which beats predicting no change (0.73 eV) only through one of the five. Two barriers calculated as 1.1 eV were measured as 0.16 and 0.30 eV, and one calculated as −0.54 eV as 0.15 eV. HSE06, which hadn't been chosen beforehand, did better on the same five, with 0.37 eV in a value and 0.16 eV in a change. The barrier for electrons did worse than predicting no change, with a mean error of 1.2 eV on six junctions, whose values were derived from valence offsets and gaps, or from tunnelling fits that their authors call underestimates (Kim et al., 2017 and 2019; Cho et al., 2021). Alloys and the gaps are unchecked.", "properties": {"barrier for holes": {"bar": "missed, with too few cases, an error in a change of 0.43 eV, against a bar of 0.35 and 0.73 for predicting no change, and an error in a value of 0.58 eV, against a bar of 0.17", "least_change_taken_as_resolved": "0.75 eV"}}, "failed": {"barrier for electrons": "an error in a change of 0.83 eV, against a bar of 0.13 and 0.27 for predicting no change"}}, "warnings": "An alloy is one small ordered cell, the interfaces are undoped, and the atoms don't vibrate. Whether a layer could be grown, or would relax its strain, separate or take another structure, is untested. Each bulk layer keeps a centre of inversion, so a ferroelectric is calculated unpolarised. The superlattice's free planes can polarise. In five junctions with a titanate, barring their moves in the plane changed the r²SCAN line-up by up to 0.05 eV. Relaxed in the DFT code's r²SCAN, eleven alloys' lattice constants lay from 0.1% below to 0.8% above the interpolated ones, so an alloy's strains can be out by that much. Two B cations in equal amounts are in rock-salt order, whose gap may be far from a random alloy's. The layers share an AO plane at one interface and a BO₂ plane at the other, and the barriers are the mean of the two. Those planes leave no charge even where the cations' valences differ, so any electron gas is left out.", "definitions": "The barrier for electrons is the second layer's conduction edge less the first's, and that for holes is the first's valence edge less the second's. Of the four methods, the last is the result, and the only one that the check against measurements speaks of. The substrate only sets the lattice in the plane. Strain is positive under tension, against a lattice that in an alloy is interpolated linearly between calculated ones.", "barriers_from_the_first_layer_into_the_second_eV": {"r²SCAN": {"electrons": -0.677, "holes": 0.143}, "HSE06": {"electrons": -0.755, "holes": 0.136}, "dielectric-dependent hybrid": {"electrons": -0.765, "holes": 0.093}, "that hybrid with spin–orbit coupling": {"electrons": -0.662, "holes": 0.096}}, "calculated_alignment": "between straddling and staggered, as one barrier is under 0.1 eV", "layers": [{"material": "K₀.₅Ag₀.₅TaO₃", "is_an_ordered_model_of_an_alloy": true, "strains_along_the_cell_vectors_in_the_plane_percent": [0.0, 0.0], "principal_strains_in_the_plane_percent": [0.0, 0.0], "strain_along_the_growth_percent": 0.54, "mean_bonds_A": {"Ta–O": 1.983}, "mean_B_O_B_angles_degrees": {"in the plane": 179.8, "across the plane": 179.8}, "electronic_permittivity_r2scan": 5.31, "share_of_exact_exchange": 0.188, "orbitals_of_the_edges_r2scan": {"valence": {"O 2p": 0.82, "Ag 4d": 0.178}, "conduction": {"Ta 5d": 1.0}}, "gap_eV": {"r²SCAN": 2.558, "HSE06": 3.53, "dielectric-dependent hybrid": 3.735, "that hybrid with spin–orbit coupling": 3.584}, "structure_before_relaxing_A": {"symbols": ["O", "O", "O", "O", "O", "O", "O", "O", "O", "O", "O", "O", "Ta", "Ta", "Ta", "Ta", "K", "Ag", "K", "Ag"], "cell": [[5.598, 0.0, 0.0], [0.0, 5.598, 0.0], [0.0, 0.0, 7.917]], "positions": [[1.25955, 1.53945, -0.197919], [4.05855, 1.25955, 0.197919], [1.53945, 4.33845, -0.197919], [4.33845, 4.05855, 0.197919], [0.279908, 0.0, 1.97925], [2.519092, 2.799, 1.97925], [1.25955, 1.53945, 4.156419], [4.05855, 1.25955, 3.760581], [1.53945, 4.33845, 4.156419], [4.33845, 4.05855, 3.760581], [-0.279908, 0.0, 5.93775], [3.078908, 2.799, 5.93775], [0.0, 0.0, 0.0], [2.799, 2.799, 0.0], [0.0, 0.0, 3.9585], [2.799, 2.799, 3.9585], [2.799, 0.0, 1.97925], [0.0, 2.799, 1.97925], [2.799, 0.0, 5.93775], [0.0, 2.799, 5.93775]]}, "structure_after_relaxing_A": {"symbols": ["O", "O", "O", "O", "O", "O", "O", "O", "O", "O", "O", "O", "Ta", "Ta", "Ta", "Ta", "K", "Ag", "K", "Ag"], "cell": [[5.598, 0.0, 0.0], [0.0, 5.598, 0.0], [0.0, 0.0, 7.959881]], "positions": [[1.400765, 1.398228, 7.957234], [4.196732, 1.397726, -3.3e-05], [1.401268, 4.200274, 7.959914], [4.197235, 4.199772, 0.002647], [0.00146, 0.002152, 1.98997], [2.796919, 2.797313, 1.98997], [1.400765, 1.398228, 3.982587], [4.196732, 1.397726, 3.979973], [1.401268, 4.200274, 3.979908], [4.197235, 4.199772, 3.977294], [5.59654, -0.002152, 5.969911], [2.801081, 2.800687, 5.969911], [-0.0, -0.0, -0.0], [2.799, 2.799, 0.0], [-0.0, -0.0, 3.979941], [2.799, 2.799, 3.979941], [2.79897, -4.2e-05, 1.98997], [1.6e-05, 2.798903, 1.98997], [2.79903, 4.2e-05, 5.969911], [-1.6e-05, 2.799097, 5.969911]]}}, {"material": "K₀.₅Na₀.₅NbO₃", "is_an_ordered_model_of_an_alloy": true, "strains_along_the_cell_vectors_in_the_plane_percent": [0.47, 0.47], "principal_strains_in_the_plane_percent": [0.47, 0.47], "strain_along_the_growth_percent": 0.93, "mean_bonds_A": {"Nb–O": 1.982}, "mean_B_O_B_angles_degrees": {"in the plane": 179.0, "across the plane": 179.9}, "electronic_permittivity_r2scan": 5.57, "share_of_exact_exchange": 0.18, "orbitals_of_the_edges_r2scan": {"valence": {"O 2p": 1.0}, "conduction": {"Nb 4d": 1.0}}, "gap_eV": {"r²SCAN": 2.025, "HSE06": 2.911, "dielectric-dependent hybrid": 3.064, "that hybrid with spin–orbit coupling": 3.019}, "structure_before_relaxing_A": {"symbols": ["O", "O", "O", "O", "O", "O", "O", "O", "O", "O", "O", "O", "Nb", "Nb", "Nb", "Nb", "K", "Na", "K", "Na"], "cell": [[5.598, 0.0, 0.0], [0.0, 5.598, 0.0], [0.0, 0.0, 7.85802]], "positions": [[1.25955, 1.53945, -0.19645], [4.05855, 1.25955, 0.19645], [1.53945, 4.33845, -0.19645], [4.33845, 4.05855, 0.19645], [0.2799, 0.0, 1.964505], [2.5191, 2.799, 1.964505], [1.25955, 1.53945, 4.125461], [4.05855, 1.25955, 3.73256], [1.53945, 4.33845, 4.125461], [4.33845, 4.05855, 3.73256], [-0.2799, 0.0, 5.893515], [3.0789, 2.799, 5.893515], [0.0, 0.0, 0.0], [2.799, 2.799, 0.0], [0.0, 0.0, 3.92901], [2.799, 2.799, 3.92901], [2.799, 0.0, 1.964505], [0.0, 2.799, 1.964505], [2.799, 0.0, 5.893515], [0.0, 2.799, 5.893515]]}, "structure_after_relaxing_A": {"symbols": ["O", "O", "O", "O", "O", "O", "O", "O", "O", "O", "O", "O", "Nb", "Nb", "Nb", "Nb", "K", "Na", "K", "Na"], "cell": [[5.598, 0.0, 0.0], [0.0, 5.598, 0.0], [0.0, 0.0, 7.953624]], "positions": [[1.38686, 1.41214, 7.956104], [4.210257, 1.411258, -0.000236], [1.387743, 4.186742, 7.95386], [4.21114, 4.18586, -0.00248], [-0.001561, -0.001823, 1.988406], [2.801253, 2.800212, 1.988406], [1.38686, 1.41214, 3.974332], [4.210257, 1.411258, 3.977048], [1.387743, 4.186742, 3.976576], [4.21114, 4.18586, 3.979292], [5.599561, 0.001823, 5.965218], [2.796747, 2.797788, 5.965218], [-0.0, 0.0, 0.0], [2.799, 2.799, 0.0], [-0.0, 0.0, 3.976812], [2.799, 2.799, 3.976812], [2.79898, 5e-05, 1.988406], [-0.000435, 2.799729, 1.988406], [2.79902, -5e-05, 5.965218], [0.000435, 2.798271, 5.965218]]}}], "superlattice": {"thicknesses_A": {"K₀.₅Ag₀.₅TaO₃": 21.9, "K₀.₅Na₀.₅NbO₃": 25.8}, "atoms_held": [1, 3, 6, 8, 11, 14, 17, 20, 23, 26, 29, 31, 34, 36, 39, 42, 45, 48, 51, 53, 56, 59, 63, 66, 70, 73, 76, 79, 82, 85, 89, 92, 95, 98, 102, 105, 108, 111, 115, 118], "structure_before_relaxing_A": {"symbols": ["O", "O", "O", "O", "O", "O", "O", "O", "O", "O", "O", "O", "O", "O", "O", "O", "O", "O", "O", "O", "O", "O", "O", "O", "O", "O", "O", "O", "O", "O", "O", "O", "O", "Ta", "Ta", "Ta", "Ta", "Ta", "Ta", "Ta", "Ta", "Ta", "Ta", "Ta", "K", "K", "K", "Ag", "Ag", "Ag", "K", "K", "Ag", "Ag", "Ag", "O", "O", "O", "O", "O", "O", "O", "O", "O", "O", "O", "O", "O", "O", "O", "O", "O", "O", "O", "O", "O", "O", "O", "O", "O", "O", "O", "O", "O", "O", "O", "O", "O", "O", "O", "O", "O", "O", "O", "Nb", "Nb", "Nb", "Nb", "Nb", "Nb", "Nb", "Nb", "Nb", "Nb", "Nb", "Nb", "Nb", "K", "K", "K", "Na", "Na", "Na", "K", "K", "K", "K", "Na", "Na", "Na"], "cell": [[5.598, 0.0, 0.0], [0.0, 5.598, 0.0], [0.0, 0.0, 47.738951]], "positions": [[1.400765, 1.398228, 47.736304], [1.400765, 1.398228, 7.957234], [1.400765, 1.398228, 15.917115], [4.196732, 1.397726, 7.959848], [4.196732, 1.397726, 15.919729], [1.401268, 4.200274, 3.3e-05], [1.401268, 4.200274, 7.959914], [1.401268, 4.200274, 15.919795], [4.197235, 4.199772, 7.962528], [4.197235, 4.199772, 15.922409], [0.00146, 0.002152, 1.98997], [0.00146, 0.002152, 9.949851], [0.00146, 0.002152, 17.909732], [2.796919, 2.797313, 1.98997], [2.796919, 2.797313, 9.949851], [2.796919, 2.797313, 17.909732], [1.400765, 1.398228, 3.982587], [1.400765, 1.398228, 11.942468], [1.400765, 1.398228, 19.902349], [4.196732, 1.397726, 3.979973], [4.196732, 1.397726, 11.939854], [4.196732, 1.397726, 19.899735], [1.401268, 4.200274, 3.979908], [1.401268, 4.200274, 11.939789], [1.401268, 4.200274, 19.89967], [4.197235, 4.199772, 3.977294], [4.197235, 4.199772, 11.937175], [4.197235, 4.199772, 19.897056], [5.59654, 5.595848, 5.969911], [5.59654, 5.595848, 13.929792], [2.801081, 2.800687, 5.969911], [2.801081, 2.800687, 13.929792], [2.801081, 2.800687, 21.889673], [-0.0, -0.0, -0.0], [-0.0, -0.0, 7.959881], [-0.0, -0.0, 15.919762], [2.799, 2.799, 7.959881], [2.799, 2.799, 15.919762], [-0.0, -0.0, 3.979941], [-0.0, -0.0, 11.939822], [-0.0, -0.0, 19.899703], [2.799, 2.799, 3.979941], [2.799, 2.799, 11.939822], [2.799, 2.799, 19.899703], [2.79897, 5.597958, 1.98997], [2.79897, 5.597958, 9.949851], [2.79897, 5.597958, 17.909732], [1.6e-05, 2.798903, 1.98997], [1.6e-05, 2.798903, 9.949851], [1.6e-05, 2.798903, 17.909732], [2.79903, 4.2e-05, 5.969911], [2.79903, 4.2e-05, 13.929792], [5.597984, 2.799097, 5.969911], [5.597984, 2.799097, 13.929792], [5.597984, 2.799097, 21.889673], [1.38686, 1.41214, 23.880559], [1.38686, 1.41214, 31.834183], [1.38686, 1.41214, 39.787807], [4.210257, 1.411258, 23.877843], [4.210257, 1.411258, 31.831467], [4.210257, 1.411258, 39.785091], [4.210257, 1.411258, 47.738715], [1.387743, 4.186742, 23.878315], [1.387743, 4.186742, 31.831939], [1.387743, 4.186742, 39.785563], [4.21114, 4.18586, 23.875599], [4.21114, 4.18586, 31.829223], [4.21114, 4.18586, 39.782847], [4.21114, 4.18586, 47.736471], [5.596439, 5.596177, 25.866485], [5.596439, 5.596177, 33.820109], [5.596439, 5.596177, 41.773733], [2.801253, 2.800212, 25.866485], [2.801253, 2.800212, 33.820109], [2.801253, 2.800212, 41.773733], [1.38686, 1.41214, 27.852411], [1.38686, 1.41214, 35.806035], [1.38686, 1.41214, 43.759659], [4.210257, 1.411258, 27.855127], [4.210257, 1.411258, 35.808751], [4.210257, 1.411258, 43.762375], [1.387743, 4.186742, 27.854655], [1.387743, 4.186742, 35.808279], [1.387743, 4.186742, 43.761903], [4.21114, 4.18586, 27.857371], [4.21114, 4.18586, 35.810995], [4.21114, 4.18586, 43.764619], [0.001561, 0.001823, 21.889673], [0.001561, 0.001823, 29.843297], [0.001561, 0.001823, 37.796921], [0.001561, 0.001823, 45.750545], [2.796747, 2.797788, 29.843297], [2.796747, 2.797788, 37.796921], [2.796747, 2.797788, 45.750545], [-0.0, -0.0, 23.878079], [-0.0, -0.0, 31.831703], [-0.0, -0.0, 39.785327], [2.799, 2.799, 23.878079], [2.799, 2.799, 31.831703], [2.799, 2.799, 39.785327], [2.799, 2.799, 0.0], [-0.0, -0.0, 27.854891], [-0.0, -0.0, 35.808515], [-0.0, -0.0, 43.762139], [2.799, 2.799, 27.854891], [2.799, 2.799, 35.808515], [2.799, 2.799, 43.762139], [2.79898, 5e-05, 25.866485], [2.79898, 5e-05, 33.820109], [2.79898, 5e-05, 41.773733], [5.597565, 2.799729, 25.866485], [5.597565, 2.799729, 33.820109], [5.597565, 2.799729, 41.773733], [2.79902, 5.59795, 21.889673], [2.79902, 5.59795, 29.843297], [2.79902, 5.59795, 37.796921], [2.79902, 5.59795, 45.750545], [0.000435, 2.798271, 29.843297], [0.000435, 2.798271, 37.796921], [0.000435, 2.798271, 45.750545]]}, "structure_after_relaxing_A": {"symbols": ["O", "O", "O", "O", "O", "O", "O", "O", "O", "O", "O", "O", "O", "O", "O", "O", "O", "O", "O", "O", "O", "O", "O", "O", "O", "O", "O", "O", "O", "O", "O", "O", "O", "Ta", "Ta", "Ta", "Ta", "Ta", "Ta", "Ta", "Ta", "Ta", "Ta", "Ta", "K", "K", "K", "Ag", "Ag", "Ag", "K", "K", "Ag", "Ag", "Ag", "O", "O", "O", "O", "O", "O", "O", "O", "O", "O", "O", "O", "O", "O", "O", "O", "O", "O", "O", "O", "O", "O", "O", "O", "O", "O", "O", "O", "O", "O", "O", "O", "O", "O", "O", "O", "O", "O", "O", "Nb", "Nb", "Nb", "Nb", "Nb", "Nb", "Nb", "Nb", "Nb", "Nb", "Nb", "Nb", "Nb", "K", "K", "K", "Na", "Na", "Na", "K", "K", "K", "K", "Na", "Na", "Na"], "cell": [[5.598, 0.0, 0.0], [0.0, 5.598, 0.0], [0.0, 0.0, 47.738951]], "positions": [[1.395847, 1.403193, 47.71743], [1.400765, 1.398228, 7.957234], [1.400808, 1.398242, 15.917108], [4.196732, 1.397726, 7.959848], [4.196766, 1.397946, 15.919235], [1.394059, 4.193071, -0.020315], [1.401268, 4.200274, 7.959914], [1.401075, 4.200255, 15.919258], [4.197235, 4.199772, 7.962528], [4.19708, 4.199973, 15.921378], [0.002525, 0.001534, 1.988272], [0.00146, 0.002152, 9.949851], [0.000899, 0.001849, 17.908409], [2.795258, 2.797958, 1.990816], [2.796919, 2.797313, 9.949851], [2.797319, 2.798396, 17.908409], [1.401026, 1.397949, 3.981263], [1.400765, 1.398228, 11.942468], [1.400913, 1.398539, 19.901346], [4.196924, 1.397553, 3.977876], [4.196732, 1.397726, 11.939854], [4.196562, 1.3983, 19.899865], [1.4014, 4.200388, 3.979288], [1.401268, 4.200274, 11.939789], [1.40104, 4.200778, 19.900283], [4.197301, 4.200035, 3.975957], [4.197235, 4.199772, 11.937175], [4.196981, 4.200468, 19.898763], [5.596514, 5.596095, 5.969564], [5.59654, 5.595848, 13.929792], [2.801485, 2.800294, 5.970515], [2.801081, 2.800687, 13.929792], [2.799942, 2.800206, 21.888238], [-0.001372, -0.000223, -0.002189], [0.0, 0.0, 7.959881], [-0.000101, 2.2e-05, 15.918953], [2.799, 2.799, 7.959881], [2.79899, 2.799153, 15.918955], [0.00027, -0.000123, 3.979578], [0.0, 0.0, 11.939822], [-0.000193, 0.000441, 19.897666], [2.799176, 2.798995, 3.980319], [2.799, 2.799, 11.939822], [2.798767, 2.799356, 19.897672], [2.799359, 5.59784, 1.979189], [2.79897, 5.597958, 9.949851], [2.798883, 5.598212, 17.909585], [-0.001957, 2.799406, 1.979067], [1.6e-05, 2.798903, 9.949851], [-0.000284, 2.799312, 17.910989], [2.799204, -2.4e-05, 5.969046], [2.79903, 4.2e-05, 13.929792], [5.598217, 2.799089, 5.969657], [5.597984, 2.799097, 13.929792], [5.597509, 2.799728, 21.909213], [1.393013, 1.406336, 23.896069], [1.38686, 1.41214, 31.834183], [1.390009, 1.40919, 39.785926], [4.204075, 1.40625, 23.897115], [4.210257, 1.411258, 31.831467], [4.213337, 1.414394, 39.785385], [4.207124, 1.405998, 47.722528], [1.393032, 4.193209, 23.896335], [1.387743, 4.186742, 31.831939], [1.384808, 4.184022, 39.78498], [4.204109, 4.193245, 23.897152], [4.21114, 4.18586, 31.829223], [4.208263, 4.189098, 39.784345], [4.205617, 4.193549, 47.723829], [5.597503, 5.598543, 25.868118], [5.596439, 5.596177, 33.820109], [5.599378, 5.598038, 41.774285], [2.798008, 2.799821, 25.868117], [2.801253, 2.800212, 33.820109], [2.798, 2.799413, 41.773181], [1.387203, 1.411631, 27.855978], [1.38686, 1.41214, 35.806035], [1.386902, 1.413211, 43.762796], [4.211421, 1.413404, 27.856562], [4.210257, 1.411258, 35.808751], [4.211084, 1.41085, 43.759377], [1.385418, 4.185393, 27.856728], [1.387743, 4.186742, 35.808279], [1.389184, 4.187283, 43.762186], [4.209626, 4.187212, 27.857276], [4.21114, 4.18586, 35.810995], [4.21349, 4.184971, 43.758977], [-0.000991, 0.000601, 21.888233], [0.000696, 0.001378, 29.843898], [0.001561, 0.001823, 37.796921], [-0.001021, -0.001139, 45.751941], [2.797393, 2.798251, 29.8439], [2.796747, 2.797788, 37.796921], [2.804975, 2.799571, 45.749102], [-0.000749, 0.000636, 23.880555], [0.0, 0.0, 31.831703], [0.00022, 0.000257, 39.785378], [2.798349, 2.799722, 23.880559], [2.799, 2.799, 31.831703], [2.798851, 2.799124, 39.785116], [2.797012, 2.798824, -0.002572], [-0.000528, 0.00049, 27.85609], [0.0, 0.0, 35.808515], [0.001164, -0.00015, 43.762377], [2.798274, 2.799363, 27.856091], [2.799, 2.799, 35.808515], [2.800258, 2.799104, 43.761577], [2.798256, 0.000658, 25.874789], [2.79898, 5e-05, 33.820109], [2.799533, 0.000234, 41.772943], [5.597983, 2.799284, 25.873861], [5.597565, 2.799729, 33.820109], [5.599027, 2.799813, 41.774256], [2.79867, 5.598643, 21.902532], [2.798781, 5.598123, 29.844368], [2.79902, 5.59795, 37.796921], [2.800215, 5.597798, 45.740591], [-6.8e-05, 2.79873, 29.843825], [0.000435, 2.798271, 37.796921], [-0.003894, 2.800438, 45.743114]]}}, "run_times": ["r²SCAN relaxation of a strained layer in the DFT code, 4 runs (20 atoms): 35 to 61 s each on 16 vCPUs (AMD EPYC, Intel Xeon).", "r²SCAN bands and permittivity of a strained layer in the DFT code, 2 runs (20 atoms): 93 to 146 s each on 16 vCPUs (Intel Xeon).", "r²SCAN, HSE06, dielectric-dependent hybrid and spin–orbit levels of a strained layer in the DFT code, 2 runs (20 atoms): 121 to 225 s each on 16 vCPUs (AMD EPYC, Intel Xeon).", "r²SCAN relaxation of the superlattice (120 atoms): 158 s on 16 vCPUs (Intel Xeon)."]}